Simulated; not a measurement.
{"formula": "NaInThCl6", "space_group": "P-31c", "property": "relaxed structure and formation energy", "method": {"name": "r²SCAN+rVV10", "program": "our DFT code"}, "notes": ["A learned potential took the relaxation's first steps, and DFT finished it. No distortion of lower symmetry was looked for, except any that an order of spins or orbitals brings, so the crystal may be unstable against one.", "The values with spin–orbit coupling rest on a further run, with no atom moved. All the others leave it out. In our tests on ThN and ThTe, the coupling raised the formation energy by 0.01 eV per atom in our DFT code, but by 0.06 and 0.03 in VASP.", "The hull is built from a list of measured and predicted phases of these elements, in the same method. Most of those were relaxed by a learned potential and then loosely by DFT, which in a few left the potential's cell as it was.", "In our tests the cohesive energies of Th to Cm missed by up to 1 eV per atom.", "The formation energy is relative to bcc Na, fcc In, fcc Th and Cl₂ molecules.", "Our list of phases has no other structure of this formula, so none was compared.", "Thorium has no stable isotope, so this crystal is radioactive.", "The gap of a halide in r²SCAN+rVV10 is typically 25 to 35% too narrow, by our tests."], "values": {"formation_energy_eV_per_atom": -2.091, "energy_above_hull_meV_per_atom": 57, "cohesive_energy_eV_per_atom": 4.09, "band_gap_eV": 3.45, "gap_is_direct": true, "least_direct_gap_eV": 3.45, "density_g_per_cm3": 3.39, "volume_Å3_per_atom": 31.71, "magnetic_order": "none", "formation_energy_with_spin_orbit_eV_per_atom": -2.089, "band_gap_with_spin_orbit_eV": 3.36, "least_direct_gap_with_spin_orbit_eV": 3.36, "dimensions_of_bonding": 3, "is_polar": false, "nearest_neighbours_Å": {"Th–Cl": 2.69, "Na–Cl": 2.78, "In–Cl": 3.13}, "neighbours": {"Na": "6 Cl at 2.78 Å [NaCl₆ octahedron, angles 81 to 95°]", "In": "6 Cl at 3.13 Å [InCl₆ octahedron, angles 87 to 93°]", "Th": "6 Cl at 2.69 Å [ThCl₆ octahedron, angles 84 to 95°]", "Cl": "1 Th at 2.69 Å, 1 Na at 2.78 Å and 1 In at 3.13 Å"}, "lowest_mixture_of_other_formulas": [{"formula": "In2ThCl6", "space_group": "C2/c", "share_of_atoms": 0.5, "formation_energy_eV_per_atom": -1.902, "structure_is_by_analogy": true}, {"formula": "ThCl4", "space_group": "I4_1/a", "share_of_atoms": 0.278, "formation_energy_eV_per_atom": -2.589, "structure_is_from": "the Materials Project"}, {"formula": "NaCl", "space_group": "Fm-3m", "share_of_atoms": 0.222, "formation_energy_eV_per_atom": -2.147, "structure_is_from": "the Materials Project"}], "energy_above_that_mixture_meV_per_atom": 57}, "structure": {"cell": {"a": 7.145, "c": 12.911}, "sites": [["Na", "2c", "1/3", "2/3", 0.25], ["In", "2b", 0, 0, 0], ["Th", "2d", "2/3", "1/3", 0.25], ["Cl", "12i", 0.0089, 0.3731, 0.6313]], "relaxed_in": "r²SCAN+rVV10", "before_relaxation": {"source": "a calculated one from the Alexandria database", "space_group": "P-31c", "cell": {"a": 7.268, "c": 13.667}, "sites": [["Na", "2c", "1/3", "2/3", 0.25], ["In", "2b", 0, 0, 0], ["Th", "2d", "2/3", "1/3", 0.25], ["Cl", "12i", 0.0164, 0.3724, 0.638]]}}, "notes_on_the_results": {"notes": ["Through its 6 Cl, Na shares edges with 3 Th, and corners with 6 In. Through its 6 Cl, In shares corners with 6 Na and 6 Th. Through its 6 Cl, Th shares edges with 3 Na, and corners with 6 In.", "No moments survive from a start with parallel spins.", "The band gap is direct, at Γ."], "on_the_method": {"known_error": "On compounds with a large volume per atom in our tests, it missed measured formation enthalpies by 0.06 eV per atom and volumes by 1.7% on average. Its competing phases and elements may have used any of our builds. Put on one zero, their energies agreed within 0.13 meV per atom in nine of ten, but about one magnetic run in fifty ended in another state."}}, "run_times": {"relaxation_and_ground_state": ["The learned potential PET-MAD, first guess at the structure, which DFT may not use (18 atoms): 10 s on 4 vCPUs (AMD EPYC).", "Our DFT code, r²SCAN+rVV10 single point (18 atoms, 32 k-points, spin-polarised): 15 s on 16 vCPUs (Intel Xeon).", "Our DFT code, r²SCAN+rVV10 single point (18 atoms, 12 k-points): 8 s on 4 vCPUs (AMD EPYC).", "Our DFT code, r²SCAN+rVV10 relaxation, 2 runs (18 atoms): 6 s (75 k-points, 2 steps) and 13 s (32 k-points, 7 steps) on 16 vCPUs (AMD EPYC).", "Our DFT code, r²SCAN+rVV10 single point with band energies (18 atoms, 32 k-points, bands at 24 k-points): 6 s on 16 vCPUs (AMD EPYC).", "Our DFT code, r²SCAN+rVV10 single point with band energies (18 atoms, 32 k-points, bands at 3 k-points): 30 s on 4 vCPUs (Intel Xeon).", "Our DFT code, r²SCAN+rVV10+SOC single point with band energies (18 atoms, 12 k-points, bands at 7 k-points): 7 s on 16 vCPUs (AMD EPYC).", "Together these used 16 vCPU-minutes."]}}